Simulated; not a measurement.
{"material": "amorphous Y₂₈Zr₂₇Hf₂₄Al₂₁ oxide", "family": "amorphous high-κ oxides", "design": {"base": "Zr", "second": "Al", "second_percent": 21, "third": "Y", "third_percent": 28, "fourth": "Hf", "fourth_percent": 24, "nitrogen": 0}, "nominal_atomic_percent": {"Al": 7.62, "Hf": 8.71, "O": 63.7, "Y": 10.16, "Zr": 9.8}, "method": "One cell of this glass, which learned potentials quenched from the melt and DFT then relaxed. One cell's values scatter about the glass's. Springs kept the hot anions from pairing. So fast a quench leaves more disorder than a real glass has, and the composition may really crystallise or unmix. VASP then calculated the cells in r²SCAN+rVV10 at one k-point, without spin. A cell counts as relaxed if no force is over 0.15 eV/Å. A learned potential proposes how the ions follow a strain or a field, and directions in which it slides are pinned. That can leave one cell's modulus a fifth too high. The moduli are Voigt's averages, an upper bound. Neighbours are counted within 1.32 times the cation's usual distance to its three nearest anions, and their means are over the cations. The mean bond length averages each kind of bond's median. The formation energy is from the elements' crystals and molecules, whose runs had their own cutoff and k-meshes, with no correction. The electrons' responses are plain r²SCAN's. The spectrum is of independent electrons on a finer mesh, with the empty bands raised by HSE06's shift. Tauc's line is fitted where α is 30,000 to 200,000 per cm, and no gap is given where it ends well below the cells' lowest transitions. The index is at 633 nm, from ε∞ in a finite field, with that spectrum's dispersion.", "check_against_measurements": {"summary": "Against measurements on dense films and bulk glasses of oxides and oxynitrides, this method's mean error, and its root-mean-square error in a change, were: density 1% low and 5% (45 cases); Young's modulus 18% low and 21% (29 cases); index 1% high and 3% (34 cases); dielectric constant κ 3% low and 37% (76 cases); Tauc gap 13% low and 23% (31 cases, and 1 with no value). Over amorphous materials of all sorts, they were 1% high and 2% for 50 bond lengths, and 1% high and 13% for 53 coordination numbers. No formation energy or thermal conductivity was compared.", "properties": {"density": {"bar": "met", "least_change_taken_as_resolved": "12%"}, "Young's modulus": {"bar": "missed, with an error in a change of 21% (23% among films), against a bar of 11% and 64% for predicting no change", "least_change_taken_as_resolved": "26%"}, "refractive index": {"bar": "missed, with an error in a change of 4.1% among films, against a bar of 3.5% and 19% for predicting no change", "least_change_taken_as_resolved": "7%"}, "dielectric constant κ": {"bar": "missed, with an error in a change of 37% (45% among films), against a bar of 15% and 90% for predicting no change", "least_change_taken_as_resolved": "57%"}, "Tauc gap": {"bar": "missed, with an error in a change of 23%, against a bar of 9% and 39% for predicting no change", "least_change_taken_as_resolved": "26%"}, "mean bond length": {"bar": "missed, with an error in a change of 2.7% among films, against a bar of 2% and 22% for predicting no change", "least_change_taken_as_resolved": "4%"}, "mean coordination number": {"bar": "missed, with an error in a change of 13% (15% among films), against a bar of 10% and 69% for predicting no change", "least_change_taken_as_resolved": "17%"}}}, "atoms_in_the_cell": {"Al": 8, "Hf": 9, "O": 65, "Y": 10, "Zr": 10}, "density_g_per_cm3": 5.905, "youngs_modulus_gpa": 144.357, "mean_coordination": 5.892, "mean_bond_length_angstrom": 2.117, "formation_energy_ev_per_atom": -3.657, "static_dielectric_constant": 16.119, "refractive_index": 1.996, "tauc_gap_ev": 5.386, "bulk_modulus_gpa": 140.594, "shear_modulus_gpa": 54.316, "electronic_dielectric_constant": 3.872, "hse06_gap_between_levels_at_gamma_ev": 5.26, "failures": [], "structure_from_the_learned_potential": {"cubic_cell_side_angstrom": 10.943, "positions_angstrom": {"Al": [[1.619, 8.364, 7.16], [7.399, 1.844, 3.157], [3.057, 3.471, 0.916], [2.989, 0.042, 5.1], [1.32, 0.633, 7.627], [4.935, 1.051, 1.56], [5.586, 10.376, 3.907], [2.956, 2.692, 9.28]], "Hf": [[0.638, 3.845, 6.7], [2.144, 5.525, 8.946], [9.083, 4.449, 4.767], [9.874, 9.292, 6.541], [8.697, 9.509, 3.624], [0.7, 10.702, 3.287], [6.639, 1.572, 9.418], [8.215, 6.954, 2.043], [7.287, 9.566, 8.239]], "O": [[5.572, 8.927, 9.442], [4.662, 0.519, 4.927], [2.471, 3.589, 7.812], [1.757, 1.166, 4.486], [9.7, 10.42, 2.107], [8.466, 8.476, 5.367], [8.563, 10.768, 7.044], [0.089, 1.919, 7.517], [1.494, 7.017, 2.339], [10.19, 10.433, 4.735], [5.085, 8.844, 4.58], [4.503, 1.928, 8.91], [3.328, 6.044, 7.35], [2.091, 1.017, 9.163], [6.253, 8.312, 7.069], [6.66, 2.698, 7.497], [7.773, 5.696, 3.822], [4.449, 7.557, 1.228], [0.713, 9.948, 7.503], [8.53, 4.338, 6.692], [10.791, 8.593, 10.546], [2.888, 0.555, 6.798], [10.739, 0.644, 10.504], [3.013, 10.021, 10.635], [5.806, 0.624, 0.102], [5.699, 2.047, 2.746], [5.792, 5.765, 6.719], [2.056, 3.931, 5.223], [9.373, 5.992, 0.731], [3.413, 1.727, 1.068], [4.883, 10.372, 2.285], [10.462, 2.859, 5.191], [0.476, 8.126, 5.76], [0.217, 4.468, 8.619], [3.462, 6.916, 9.828], [9.799, 7.726, 3.137], [7.287, 0.108, 3.687], [6.022, 0.213, 7.921], [3.295, 8.761, 7.541], [10.705, 5.466, 5.773], [8.457, 5.246, 9.325], [1.081, 6.134, 10.574], [7.085, 8.385, 2.987], [9.993, 3.523, 0.298], [8.053, 8.476, 0.62], [4.45, 4.404, 1.546], [6.564, 3.527, 10.063], [8.692, 2.194, 9.043], [1.992, 3.925, 2.242], [0.721, 1.475, 2.224], [7.91, 10.634, 9.909], [7.862, 3.108, 1.966], [2.433, 6.623, 4.797], [2.304, 9.651, 4.183], [6.758, 5.678, 1.21], [7.862, 2.74, 4.606], [9.025, 8.383, 8.181], [1.629, 2.854, 10.668], [1.388, 9.926, 1.59], [1.012, 7.101, 8.199], [4.83, 3.578, 5.095], [4.89, 6.109, 4.067], [3.477, 4.299, 10.202], [10.629, 4.798, 3.362], [5.878, 6.034, 9.341]], "Y": [[3.562, 7.861, 3.347], [5.931, 9.248, 0.64], [8.709, 1.963, 6.703], [6.554, 7.328, 5.115], [5.907, 4.281, 3.146], [1.949, 8.11, 0.327], [0.369, 5.073, 1.289], [3.972, 10.518, 8.766], [10.079, 6.76, 9.404], [4.816, 1.98, 6.566]], "Zr": [[4.815, 7.306, 8.101], [1.753, 0.596, 0.358], [9.508, 9.952, 0.123], [4.845, 5.831, 0.139], [0.513, 6.731, 4.231], [7.003, 4.656, 8.105], [10.59, 2.541, 9.66], [8.091, 4.272, 0.27], [3.785, 5.213, 5.544], [1.064, 2.923, 3.69]]}}, "structure_relaxed_by_dft": {"cubic_cell_side_angstrom": 10.946, "positions_angstrom": {"Al": [[1.616, 8.371, 7.164], [7.407, 1.852, 3.155], [3.049, 3.463, 0.919], [2.99, 0.049, 5.1], [1.322, 0.633, 7.633], [4.938, 1.052, 1.551], [5.594, 10.388, 3.905], [2.96, 2.695, 9.281]], "Hf": [[0.631, 3.854, 6.703], [2.148, 5.531, 8.951], [9.083, 4.451, 4.763], [9.87, 9.296, 6.546], [8.702, 9.518, 3.628], [0.702, 10.702, 3.291], [6.652, 1.564, 9.414], [8.211, 6.959, 2.04], [7.284, 9.566, 8.245]], "O": [[5.581, 8.924, 9.447], [4.665, 0.525, 4.921], [2.459, 3.6, 7.825], [1.763, 1.168, 4.477], [9.714, 10.399, 2.103], [8.465, 8.476, 5.366], [8.549, 10.768, 7.032], [0.099, 1.926, 7.516], [1.49, 7.022, 2.347], [10.193, 10.438, 4.74], [5.108, 8.852, 4.575], [4.506, 1.934, 8.905], [3.333, 6.034, 7.362], [2.093, 1.02, 9.165], [6.259, 8.305, 7.075], [6.677, 2.687, 7.497], [7.771, 5.697, 3.816], [4.448, 7.559, 1.238], [0.706, 9.952, 7.512], [8.53, 4.348, 6.691], [10.799, 8.592, 10.549], [2.888, 0.556, 6.799], [10.745, 0.642, 10.511], [3.014, 10.025, 10.64], [5.794, 0.616, 0.086], [5.71, 2.052, 2.73], [5.786, 5.761, 6.724], [2.048, 3.934, 5.23], [9.376, 5.996, 0.735], [3.411, 1.722, 1.073], [4.887, 10.383, 2.285], [10.454, 2.861, 5.198], [0.473, 8.132, 5.764], [0.209, 4.477, 8.623], [3.463, 6.915, 9.839], [9.79, 7.721, 3.15], [7.292, 0.117, 3.687], [6.02, 0.208, 7.92], [3.292, 8.755, 7.559], [10.695, 5.47, 5.772], [8.447, 5.257, 9.331], [1.083, 6.139, 10.579], [7.093, 8.409, 2.96], [10.0, 3.542, 0.279], [8.059, 8.469, 0.597], [4.44, 4.401, 1.55], [6.575, 3.514, 10.067], [8.706, 2.191, 9.041], [1.986, 3.927, 2.241], [0.708, 1.478, 2.227], [7.913, 10.655, 9.901], [7.89, 3.107, 1.966], [2.436, 6.632, 4.814], [2.307, 9.656, 4.195], [6.755, 5.676, 1.215], [7.864, 2.746, 4.604], [9.027, 8.389, 8.19], [1.629, 2.844, 10.677], [1.403, 9.928, 1.601], [1.017, 7.102, 8.201], [4.827, 3.578, 5.095], [4.892, 6.113, 4.066], [3.472, 4.292, 10.212], [10.632, 4.793, 3.368], [5.871, 6.017, 9.35]], "Y": [[3.571, 7.864, 3.355], [5.929, 9.241, 0.65], [8.724, 1.959, 6.687], [6.56, 7.327, 5.116], [5.903, 4.289, 3.152], [1.957, 8.112, 0.331], [0.365, 5.084, 1.295], [3.983, 10.524, 8.778], [10.083, 6.755, 9.411], [4.827, 1.974, 6.571]], "Zr": [[4.819, 7.306, 8.115], [1.752, 0.594, 0.365], [9.511, 9.954, 0.112], [4.841, 5.827, 0.148], [0.512, 6.74, 4.232], [7.007, 4.654, 8.099], [10.601, 2.542, 9.658], [8.095, 4.279, 0.267], [3.785, 5.217, 5.548], [1.054, 2.928, 3.689]]}}, "run_times": ["melt and quench on the learned potential PET-MAD-S 1.6 (with VASP's single points, to correct its pressure), 6 runs (99 to 102 atoms): 3,304 to 4,461 s each on 4 vCPUs (Intel Xeon).", "r²SCAN+rVV10 relaxation in VASP, 6 runs (99 to 102 atoms): 214 to 658 s each on 16 vCPUs (AMD EPYC, Intel Xeon).", "r²SCAN response to a field in VASP, 4 runs (99 to 102 atoms): 805 to 1,023 s each on 16 vCPUs (AMD EPYC, Intel Xeon).", "r²SCAN+rVV10 force constants in VASP, 4 runs (99 to 102 atoms): 371 to 603 s each on 16 vCPUs (AMD EPYC).", "r²SCAN+rVV10 elastic constants in VASP, 6 runs (99 to 102 atoms): 714 to 2,378 s each on 16 vCPUs (AMD EPYC, Intel Xeon).", "HSE06 levels in VASP, 4 runs (99 to 102 atoms): 168 to 339 s each on 16 vCPUs (AMD EPYC, Intel Xeon).", "r²SCAN optical spectrum in VASP, 4 runs (99 to 102 atoms): 502 to 825 s each on 16 vCPUs (AMD EPYC)."]}